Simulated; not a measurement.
{"formula": "CsGdHgTe3", "space_group": "Cmcm", "property": "Mössbauer parameters", "of": {"nucleus": "155Gd"}, "method": {"name": "r²SCAN+rVV10", "program": "dft", "known_error": "In our tests its isomer shifts missed 17 measured ones by 0.02 mm/s on average, of a range of 0.7."}, "notes": ["The parameters are for atoms at rest. Velocities are for the γ ray of 86.5 keV. The coupling is eQVzz, for the ground level's tabulated quadrupole moment Q of +1270 mb (Stone, IAEA, INDC(NDS)-0833, 2021).", "The isomer shift is against a source in SmPd₃, from the density at the nucleus by a straight line that is fitted to the measured shifts of 17 sites. Thirteen of those sites are in closely related silicides, and none is in an oxide. In our tests on three metals, Vzz was 0.4 to 1.6 times the measured one.", "Spin–orbit coupling is left out, which can move the gradients at and beside Gd, Hg and Te. In our tests it moved some heavy elements' by next to nothing, and Bi's in Bi₂Se₃ by over half.", "The gradients are those of the magnetic state, whose order, uneven filling of the orbitals or slight distortion can give a site a gradient or an asymmetry that the structure's symmetry forbids.", "The remaining notes are on the crystal's structure and ground state.", "The gap in r²SCAN+rVV10 is typically 20 to 30% too narrow, by our tests.", "With spin–orbit coupling a gap in r²SCAN+rVV10 is usually too narrow, so it needn't be nearer the real one than the gap without.", "r²SCAN+rVV10 can choose the wrong magnetic order, or give one to a crystal that really has none."], "caution": "The crystal's structure or ground state is in some doubt; see the notes after the results.", "structure": {"cell": {"a": 4.509, "b": 16.68, "c": 11.799}, "sites": [["Cs", "4c", 0, 0.25, 0.25], ["Gd", "4a", 0, 0, 0], ["Hg", "4c", 0, 0.5445, 0.25], ["Te", "4c", 0, 0.9351, 0.25], ["Te", "8f", 0, 0.3731, 0.5444]], "relaxed_in": "r²SCAN+rVV10", "starting_structure": "a calculated one, made by putting other elements into a structure from the Materials Project or the Crystallography Open Database and relaxing it with the learned potential PET-OMat"}, "values": {"sites": {"Gd": {"isomer_shift_mm_per_s": 0.57, "quadrupole_coupling_mm_per_s": 3.12, "Vzz_1e21_V_per_m2": 7.09, "asymmetry": 0.27, "Vzz_axis": "at 74° to its shortest bond (to Te)"}}}, "ground_state": {"method": "r²SCAN+rVV10", "program": "dft", "energy_above_hull_meV_per_atom": 0, "magnetic_order": "antiferromagnetic"}, "notes_on_the_results": {"notes": ["No hyperfine field is given, since in our tests at Eu and Gd its contact part was 3 to 8 times the whole measured field.", "The remaining notes are on the crystal's structure and ground state.", "The ground state's band edges weren't searched for again with spin–orbit coupling, so its gap with that may be too wide."]}, "run_times": {"this_property": ["r²SCAN+rVV10 single point with electric field gradients (24 atoms, 72 k-points, spin-polarised): 2.9 min on 16 vCPUs (AMD EPYC)."]}}